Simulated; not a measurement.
{"formula": "C6H11N7O4", "space_group": "P-1", "property": "spin–orbit splittings at the band edges", "method": {"name": "r²SCAN with spin–orbit coupling", "program": "dft", "known_error": "In our tests on 11 semiconductors with no atom heavier than tellurium, r²SCAN's split-off energies were typically 5% under the measured ones (in Carrier and Wei, arXiv:cond-mat/0403409), while its gaps are usually too narrow, and its spin splittings have had only one test against measurement (Sakano et al., arXiv:1205.3005)."}, "notes": ["The bands, and so the gap, were made self-consistent with spin–orbit coupling, with no atom moved.", "The crystal has an inversion, which with time reversal keeps every level twofold, so no band's spins are split.", "Coordinates of k are in the reciprocal axes of the conventional cell.", "The remaining notes are on the crystal's structure and ground state.", "In a crystal of molecules, the gap in r²SCAN+rVV10 was typically 35 to 45% narrower than by G₀W₀ in our tests."], "values": {"r²SCAN_gap_without_the_coupling_eV": 2.98, "r²SCAN_gap_with_the_coupling_eV": 2.98, "valence_top_at": "zone-boundary point k = (0, 0.5, 0)", "conduction_bottom_at": "Γ", "valence_spin_splitting_meV": 0, "valence_spin_splitting_coefficient_α_eV_Å": 0, "conduction_spin_splitting_meV": 0, "conduction_spin_splitting_coefficient_α_eV_Å": 0}, "structure": {"cell": {"a": 6.569, "b": 7.827, "c": 10.397, "alpha": 70.99, "beta": 85.46, "gamma": 67.63}, "sites": [["C", "2i", 0.1264, 0.2418, 0.4558], ["C", "2i", 0.1908, 0.0765, 0.7047], ["C", "2i", 0.2254, 0.053, 0.4464], ["C", "2i", 0.2995, 0.8948, 0.5644], ["C", "2i", 0.3561, 0.3644, 0.9935], ["C", "2i", 0.3741, 0.7821, 0.3861], ["H", "2i", 0.0268, 0.9407, 0.8999], ["H", "2i", 0.0468, 0.3724, 0.608], ["H", "2i", 0.0965, 0.1536, 0.9796], ["H", "2i", 0.1072, 0.624, 0.9041], ["H", "2i", 0.2121, 0.4748, 0.8025], ["H", "2i", 0.2234, 0.0544, 0.2372], ["H", "2i", 0.2011, 0.4658, 0.1476], ["H", "2i", 0.3752, 0.8906, 0.9536], ["H", "2i", 0.4704, 0.2913, 0.1876], ["H", "2i", 0.4565, 0.5878, 0.589], ["H", "2i", 0.4452, 0.7732, 0.1299], ["O", "2i", 0.0523, 0.4002, 0.3608], ["O", "2i", 0.0614, 0.1411, 0.074], ["O", "2i", 0.1649, 0.0999, 0.8207], ["O", "2i", 0.4392, 0.6673, 0.3189], ["N", "2i", 0.1154, 0.2392, 0.591], ["N", "2i", 0.2024, 0.4905, 0.8957], ["N", "2i", 0.2747, 0.9799, 0.3372], ["N", "2i", 0.2871, 0.8976, 0.6923], ["N", "2i", 0.3429, 0.3828, 0.117], ["N", "2i", 0.3909, 0.7306, 0.5261], ["N", "2i", 0.4794, 0.7828, 0.0312]], "relaxed_in": "r²SCAN+rVV10", "starting_structure": "a measured one from the Crystallography Open Database"}, "ground_state": {"method": "r²SCAN+rVV10", "program": "dft", "energy_above_hull_meV_per_atom": 43, "magnetic_order": "none"}, "notes_on_the_results": {"notes": ["Without the coupling, neither edge is a threefold level that lies clear of the other bands, so no split-off energy is given.", "The remaining notes are on the crystal's structure and ground state.", "Its volume ends 6% smaller than in the measured structure from which it began. The calculation leaves out thermal and zero-point expansion."]}, "run_times": {"this_property": ["r²SCAN single point, 2 runs (56 atoms): 5 s (24 k-points) and 18 s (100 k-points) on 16 vCPUs (AMD EPYC).", "r²SCAN single point with band energies, 3 runs (56 atoms, 24 k-points): from 14 s (bands at 30 k-points) to 22 s (bands at 74 k-points) on 16 vCPUs (AMD EPYC), summing to 55 s.", "r²SCAN+SOC single point with band energies (56 atoms, 24 k-points, with a search for the band edges over many further k-points): 19 s on 16 vCPUs (AMD EPYC).", "Together these used 26 vCPU-minutes."]}}